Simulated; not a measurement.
{"formula": "La6Zn5Sb", "space_group": "Cmmm", "property": "Mössbauer parameters", "of": {"nucleus": "121Sb"}, "method": {"name": "r²SCAN", "program": "dft", "known_error": "In our tests its isomer shifts missed 16 measured ones by 0.5 mm/s on average, and its quadrupole couplings missed 83 measured ones of various elements, three of them Sb's, by 10% in the median."}, "notes": ["The parameters are for atoms at rest. Velocities are for the γ ray of 37.13 keV. The coupling is eQVzz, for the ground level's tabulated quadrupole moment Q of −543 mb (Stone, IAEA, INDC(NDS)-0833, 2021).", "The isomer shift is against InSb, from the density at the nucleus by a straight line that is fitted to the measured shifts of 16 sites. In our tests that line put InSb itself at +0.47 mm/s, and not at zero. How well it ranks similar crystals hasn't been tested.", "Spin–orbit coupling is left out, which can move the gradients at and beside Sb. In our tests it moved some heavy elements' by next to nothing, and Bi's in Bi₂Se₃ by over half."], "structure": {"cell": {"a": 5.351, "b": 16.225, "c": 7.567}, "sites": [["La", "4k", 0, 0, 0.2465], ["La", "8n", 0, 0.3314, 0.2387], ["Zn", "2b", 0.5, 0, 0], ["Zn", "4i", 0, 0.1633, 0], ["Zn", "4j", 0, 0.1816, 0.5], ["Sb", "2c", 0.5, 0, 0.5]], "relaxed_in": "r²SCAN", "starting_structure": "a calculated one from the Alexandria database"}, "values": {"sites": {"Sb": {"isomer_shift_mm_per_s": 0.96, "quadrupole_coupling_mm_per_s": 2.36, "Vzz_1e21_V_per_m2": -5.39, "asymmetry": 0.49, "Vzz_axis": "along a"}}}, "ground_state": {"method": "r²SCAN", "program": "dft", "energy_above_hull_meV_per_atom": 53, "magnetic_order": "none"}, "notes_on_the_results": {"notes": ["By Löwdin's projections, Sb's valence shell holds 1.54 s and 3.81 p electrons, of which the p orbital along the axis of Vzz holds 1.29 electrons, and the two across it 1.26 each on average. These counts move charge from anions to cations, so they compare only between sites with like neighbours, and to about 0.03 electron. In our tests an imbalance of under 0.2 electron followed the gradient poorly. In a few test crystals an s electron was worth about −19 mm/s of shift, and a p electron +1."]}, "run_times": {"this_property": ["r²SCAN single point with electric field gradients, 2 runs (12 atoms): 13 s (270 k-points) and 21 s (560 k-points) on 16 vCPUs (AMD EPYC).", "r²SCAN single point (12 atoms, 270 k-points): 21 s on 16 vCPUs (AMD EPYC).", "Together these used 15 vCPU-minutes."]}}